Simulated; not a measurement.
{"formula": "HfSnO3", "space_group": "R-3", "property": "Seebeck coefficient against doping and temperature", "of": {"carriers": "holes"}, "method": {"name": "Boltzmann equation at a constant relaxation time, on HSE06's bands with spin–orbit coupling, as our own script fitted them to its levels and r²SCAN's", "program": "The DFT code and BoltzTraP2 26.3.1", "known_error": "In our only tests with gaps over 1 eV in r²SCAN, on three oxides and TiCoSb, whose gaps reach 2.2 eV, it fell short of all 14 measured coefficients, typically by a third."}, "notes": ["BoltzTraP2 interpolated the bands from 347 k-points that symmetry leaves distinct, and misses further points near the edges by about 1 meV.", "Each mass is that of one parabolic band with as many holes and the same conductivity or Seebeck coefficient.", "The values without an axis are for grains of all orientations side by side.", "While one sign of carrier conducts, the coefficient depends on how the relaxation time changes with energy, and not on its length. The second set of values has scattering in proportion to the density of states, which in doped crystals missed measurements by more, nearly always falling short, and sometimes had the wrong sign.", "The highest power factor is sought among the dopings of 10¹⁷ to 10²¹ per cm³ that give the coefficient the carriers' own sign, and leave the Fermi level within 0.5 eV of the gap.", "Doping only moves the Fermi level in the static crystal's bands, which is crude at 10²¹ per cm³. Phonon drag and polarons are left out, and whether the crystal can be so doped or so heated isn't calculated.", "The remaining notes are on the crystal's structure and ground state.", "The gap in r²SCAN+rVV10 is typically 20 to 30% too narrow, by our tests."], "caution": "Some of these results are doubtful; see the notes after them.", "values": {"net_doping_per_cm3": [1e+18, 1e+19, 1e+20, 1e+21], "seebeck_coefficient_microvolt_per_K": {"300 K": [410, 219, 72, null], "600 K": [502, 306, 131, null], "900 K": [557, 360, 175, null]}, "seebeck_coefficient_with_scattering_by_density_of_states_microvolt_per_K": {"300 K": [359, 174, 44, null], "600 K": [449, 255, 88, null], "900 K": [500, 304, 123, null]}, "seebeck_coefficient_by_axis_microvolt_per_K": {"a": {"300 K": [410, 219, 73, null], "600 K": [502, 306, 132, null], "900 K": [557, 360, 176, null]}, "c": {"300 K": [410, 219, 72, null], "600 K": [502, 306, 131, null], "900 K": [555, 358, 173, null]}}, "conductivity_over_relaxation_time_1e18_per_ohm_m_s": {"300 K": [0.053, 0.52, 4.9, null], "600 K": [0.05, 0.5, 4.7, null], "900 K": [0.047, 0.47, 4.5, null]}, "conductivity_over_relaxation_time_by_axis_1e18_per_ohm_m_s": {"a": {"300 K": [0.059, 0.58, 5.4, null], "600 K": [0.056, 0.55, 5.2, null], "900 K": [0.053, 0.52, 5.0, null]}, "c": {"300 K": [0.041, 0.41, 3.8, null], "600 K": [0.039, 0.39, 3.6, null], "900 K": [0.037, 0.36, 3.5, null]}}, "fermi_level_below_the_valence_band_top_eV": {"300 K": [-0.06, 0.01, 0.14, null], "600 K": [-0.17, -0.05, 0.12, null], "900 K": [-0.31, -0.13, 0.09, null]}, "conductivity_mass_in_electron_masses": {"300 K": [0.53, 0.54, 0.58, null], "600 K": [0.56, 0.57, 0.6, null], "900 K": [0.6, 0.6, 0.63, null]}, "seebeck_mass_in_electron_masses": {"300 K": [0.52, 0.53, 0.54, null], "600 K": [0.53, 0.54, 0.55, null], "900 K": [0.55, 0.55, 0.56, null]}, "highest_power_factor_over_relaxation_time_1e10_W_per_m_K2_s": {"300 K": 3.0, "600 K": 8.1, "900 K": 14}, "doping_at_that_power_factor_per_cm3": {"300 K": 3e+19, "600 K": 9e+19, "900 K": 2e+20}, "seebeck_coefficient_at_that_power_factor_microvolt_per_K": {"300 K": 131, "600 K": 136, "900 K": 141}, "gap_of_these_bands_eV": 3.02}, "structure": {"cell": {"a": 5.376, "c": 20.384}, "sites": [["Hf", "6c", 0, 0, 0.1674], ["Sn", "6c", 0, 0, 0.3921], ["O", "18f", 0.0014, 0.3442, 0.5539]], "relaxed_in": "r²SCAN+rVV10", "starting_structure": "a calculated one from the Materials Project"}, "ground_state": {"method": "r²SCAN+rVV10", "program": "dft", "energy_above_hull_meV_per_atom": 149, "magnetic_order": "none"}, "notes_on_the_results": {"notes": ["The bands are r²SCAN's, corrected by a fit to HSE06's own levels at 35 k-points. Near the edges the fit misses a point that is left out of it by about 2 meV, on average.", "The bands have a gap of 3.02 eV, against a gap of 2.51 eV in r²SCAN with spin–orbit coupling.", "Within 0.3 eV of their top, the valence bands have maxima at Γ (one valley).", "A null Seebeck coefficient at one doping is where the Fermi level would lie over 0.5 eV beyond the gap, which wasn't calculated.", "The remaining notes are on the crystal's structure and ground state.", "Learned potentials relaxed some other structures of this formula and put them higher, and DFT didn't calculate them, so one may still be lower."]}, "run_times": {"this_property": ["r²SCAN single point, 2 runs (10 atoms): 8 s (81 k-points) and 13 s (245 k-points) on 4 vCPUs (AMD EPYC).", "r²SCAN single point with band energies, 3 runs (10 atoms, 81 k-points): from 5 s (bands at 30 k-points) to 11 s (bands at 32 k-points) on 4 vCPUs (AMD EPYC), summing to 26 s.", "r²SCAN+SOC single point with band energies, 7 runs (10 atoms, 81 k-points): from 7 s (bands at 8 k-points) to 26 s (bands at 102 k-points) on 16 vCPUs (AMD EPYC), summing to 2.0 min.", "Gaussian-process model of a hybrid's correction to the bands, 3 runs: 1 to 2 s each on 4 vCPUs (AMD EPYC), summing to 4 s.", "HSE06+SOC single point with band energies, 2 runs (10 atoms, 25 k-points, light settings): 86 s (bands at 12 k-points) and 1.9 min (bands at 18 k-points) on 16 vCPUs (AMD EPYC).", "BoltzTraP2, band interpolation and Boltzmann transport (10 atoms, 4 bands, 347 irreducible k-points): 6 s on 4 vCPUs (AMD EPYC).", "BoltzTraP2, band interpolation and search for valleys (10 atoms, 4 bands, 347 irreducible k-points): 3 s on 4 vCPUs (AMD EPYC).", "Together these used 89 vCPU-minutes."]}}